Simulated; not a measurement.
{"formula": "ZnBeTe2", "space_group": "Pmn2_1", "property": "piezoelectric response", "method": {"name": "r²SCAN+rVV10, from the Berry phases and stresses of strained cells, the Born charges and the vibrations at Γ, at 0 K, with the response to a field in r²SCAN", "program": "dft", "known_error": "In our tests of r²SCAN on three crystals like wurtzite, d₃₃ was 2 to 20% from the measured one, and a soft crystal's coefficients, or those whose electrons' and atoms' parts largely cancel, can be much further off."}, "notes": ["The coefficients are the independent ones of one domain, in Voigt's notation, with x along a and y in the plane of a and b. e is for a held strain, and d for a free crystal.", "The values leave out spin–orbit coupling.", "The remaining notes are on the crystal's structure and ground state.", "The gap in r²SCAN+rVV10 is typically 20 to 30% too narrow, by our tests.", "With spin–orbit coupling a gap in r²SCAN+rVV10 is usually too narrow, so it needn't be nearer the real one than the gap without."], "caution": "Some of these results are doubtful; see the notes after them.", "values": {"largest_longitudinal_e_C_per_m2": 0.14, "largest_longitudinal_d_pC_per_N": 1.8, "largest_shear_d_pC_per_N": 3.4, "size_of_hydrostatic_d_pC_per_N": 0.2, "largest_longitudinal_g_mV_m_per_N": 21.5, "largest_thickness_coupling_k2_percent": 0.2, "largest_shear_thickness_coupling_k2_percent": 0.6, "largest_clamped_film_e31f_C_per_m2": 0.13, "largest_harvesting_figure_GPa": 0.2, "e_C_per_m2": {"e15": 0.14, "e24": -0.09, "e31": 0.09, "e32": -0.13, "e33": 0.0}, "d_pC_per_N": {"d15": 3.4, "d24": -2.2, "d31": 1.1, "d32": -1.5, "d33": 0.2}, "elastic_constants_GPa": {"C11": 103, "C12": 21.4, "C13": 40.5, "C22": 109, "C23": 42.0, "C33": 86.5, "C44": 42.1, "C55": 41.5, "C66": 22.0}}, "structure": {"cell": {"a": 4.134, "b": 8.298, "c": 5.859}, "sites": [["Zn", "2a", 0, 0.1342, 0], ["Be", "2a", 0, 0.6169, 0.0014], ["Te", "2a", 0, 0.3887, 0.2672], ["Te", "2a", 0, 0.8625, 0.229]], "relaxed_in": "r²SCAN+rVV10", "starting_structure": "a calculated one from the Alexandria database"}, "ground_state": {"method": "r²SCAN+rVV10", "program": "dft", "energy_above_hull_meV_per_atom": 13, "magnetic_order": "none"}, "notes_on_the_results": {"notes": ["The longitudinal e is largest in size along (x, y, z) = (0.82, 0.00, 0.58), at +0.14 C/m². Of that, +0.71 comes from the electrons with the atoms held, and −0.57 from the atoms' shifts.", "A plate's most nearly longitudinal thickness vibration has a coupling k² of up to 0.2%, with the plate's normal along (x, y, z) = (0.82, 0.00, 0.57). Along it, the static permittivity with the cell held is 9.3, and the stiffness against stretching is 110 GPa. A shear thickness vibration's k² is up to 0.6%, with the normal along a. Its motion is along (x, y, z) = (0.00, 0.00, 1.00), with an e of 0.14 C/m² in size and a stiffness at zero field of 41.5 GPa. The static permittivity along that normal is 9.3.", "In a film that its substrate holds in the plane, the transverse coefficient e₃₁,f, which is the charge on its faces for a stretch in the plane, is up to 0.13 C/m² in size, with the film's normal along c. With that normal, e₃₁,f is −0.13 C/m² for a stretch along (x, y, z) = (0.00, 1.00, 0.00), against +0.09 for one across that. Of the −0.13, −0.61 comes from the electrons with the atoms held, and +0.48 from the atoms' shifts, to which the vibration at 194 cm⁻¹ (60% Zn and 40% Te, by kinetic energy) gives +0.26. The harvesting figure e₃₁,f²/ε is up to 0.2 GPa, with the normal along c, where the film's relative permittivity is 9.2.", "In size, the largest longitudinal d is 1.8 pC/N, along (x, y, z) = (0.81, 0.00, 0.59). The largest voltage coefficient g of a plate with electrodes on its faces, which is d over the free crystal's permittivity, both along its normal, is 21.5 mV m/N, along (x, y, z) = (0.81, 0.00, 0.59). The largest shear coefficient of any cut is 3.4 pC/N in size, with the field along a, and the shear in a plane that contains the field. The hydrostatic coefficient, which is the polarisation that an equal pressure on all sides gives, is 0.2 pC/N in size. For a field along the polar axis, in whichever sense gives the larger result, the least of the three principal strain coefficients is −1.1 pC/N.", "The electrons' and the atoms' parts largely cancel, so e and the figures that follow from it are rough."]}, "run_times": {"this_property": ["r²SCAN+rVV10 finite-difference Γ-point phonons with their ground state (8 atoms, 80 k-points): 52 s on 16 vCPUs (AMD EPYC).", "r²SCAN DFPT permittivity and Born charges with their ground state (8 atoms, 80 k-points, 350-point k-mesh for the density and further k-points of its own for the field's response): 47 s on 16 vCPUs (AMD EPYC).", "r²SCAN+rVV10 single point with Berry-phase polarisation, 7 runs (8 atoms, 90 k-points): 41 to 56 s each on 4 vCPUs (AMD EPYC), summing to 5.9 min.", "Together these used 50 vCPU-minutes."]}}